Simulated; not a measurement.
{"formula": "Sr2LaTa3O11", "space_group": "Immm", "property": "band gap", "method": {"name": "HSE06, without phonons or spin–orbit coupling, but for the values that name the coupling", "program": "dft", "known_error": "In our tests on 35 oxides of early transition metals to which it gave over 4 eV, HSE06's gap was always wider than the measured one, mostly an edge of absorption, by 1.0 eV on average."}, "notes": ["The change that spin–orbit coupling makes to the gap is from HSE06 made self-consistent with it.", "Coordinates of k are in the reciprocal axes of the conventional cell."], "structure": {"cell": {"a": 3.956, "b": 5.705, "c": 21.595}, "sites": [["Sr", "4i", 0, 0, 0.2962], ["La", "2b", 0, 0.5, 0.5], ["Ta", "2d", 0.5, 0, 0.5], ["Ta", "4i", 0, 0, 0.1356], ["O", "2c", 0.5, 0.5, 0], ["O", "4j", 0.5, 0, 0.1207], ["O", "8l", 0, 0.2366, 0.0596], ["O", "8l", 0, 0.2377, 0.1948]], "relaxed_in": "r²SCAN", "starting_structure": "a calculated one from the Materials Project"}, "values": {"band_gap_eV": 4.58, "gap_type": "indirect", "valence_top_at": "zone-boundary point k = (0, 0, 1)", "conduction_bottom_at": "Γ", "least_direct_gap_eV": 4.68, "least_direct_gap_at": "zone-boundary point k = (0, 0, 1)", "band_gap_with_spin_orbit_eV": 4.51, "least_direct_gap_with_spin_orbit_eV": 4.57}, "ground_state": {"method": "r²SCAN", "program": "dft", "energy_above_hull_meV_per_atom": 23, "band_gap_eV": 3.59, "band_gap_with_spin_orbit_eV": 3.51, "magnetic_order": "none"}, "notes_on_the_results": {"notes": ["At their nearest, the two edges' k-points lie 0.29 Å⁻¹ apart."]}, "run_times": {"this_property": ["HSE06 single point with band energies, 2 runs (17 atoms): 38 s (15 k-points, bands at 1 k-point) and 49 s (25 k-points, bands at 7 k-points) on 16 vCPUs (AMD EPYC).", "HSE06+SOC single point with band energies (17 atoms, 15 k-points, bands at 1 k-point): 3.6 min on 16 vCPUs (AMD EPYC).", "Together these used 82 vCPU-minutes."]}}